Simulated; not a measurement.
{"formula": "InCrO4F", "space_group": "C2/m", "property": "Bader charges", "method": {"name": "r²SCAN, with Bader's analysis of the density", "program": "our DFT code", "known_error": "In our tests on over 100 crystals, our DFT code's and VASP's mean charges of an element differed by 0.01 e in the median, and by about 0.3 e at most, in perchlorates, where our DFT code's match a calculation with all the electrons."}, "notes": ["A Bader charge is not an oxidation state: in a salt it's usually smaller, and in an alloy it also counts how the atoms share the space.", "Our own script averages the atoms' charges, and gives any maximum of the density on a bond between two like atoms of a non-metal or metalloid to those atoms.", "The remaining notes are on the crystal's structure and ground state.", "In a chromate or an alkali metal's vanadate, the gap in r²SCAN can be too wide, as four were by 15 to 23% in our tests."], "values": {"mean_charges_e": {"In": 2.15, "Cr": 2.25, "O": -0.92, "F": -0.74}, "mean_basin_volumes_Å3": {"In": 11.5, "Cr": 7.3, "O": 17.7, "F": 16.6}}, "structure": {"cell": {"a": 8.607, "b": 6.9, "c": 8.431, "beta": 119.31}, "sites": [["In", "4i", 0.1744, 0, 0.2082], ["Cr", "4i", 0.3528, 0, 0.6885], ["O", "4i", 0.1998, 0, 0.4724], ["O", "4i", 0.4515, 0, 0.2982], ["O", "8j", 0.1703, 0.3081, 0.2114], ["F", "4i", 0.1065, 0, 0.9325]], "relaxed_in": "r²SCAN", "starting_structure": "a calculated one from the Alexandria database"}, "ground_state": {"method": "r²SCAN", "program": "our DFT code", "energy_above_hull_meV_per_atom": 0, "magnetic_order": "none"}, "notes_on_the_results": {"notes": ["The basins leave out 3% of the cell, where the density is under 0.001 electrons per bohr³."]}, "run_times": {"this_property": ["Our DFT code, r²SCAN single point with Bader charges (14 atoms, 180 k-points): 27 s on 4 vCPUs (AMD EPYC)."]}}